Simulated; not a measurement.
{"formula": "SrYAgTe3", "space_group": "P2_1/m", "property": "lattice thermal conductivity", "of": {"temperature_K": 600}, "method": {"name": "the phonons' Boltzmann equation with three-phonon, four-phonon and isotope scattering, and wave-like tunnelling between branches, on forces from r²SCAN+rVV10", "program": "The DFT code, phono3py 4.13 and FourPhonon 1.3, with our own scripts for the force constants", "known_error": "In our tests near 300 K, some in PBEsol, crystals that were too anharmonic for this method or had imaginary modes came out at 0.3 to 4 times the measured value."}, "notes": ["The crystal is taken as perfectly ordered, and any mixing of its elements on one kind of site, as in a solid solution, would usually lower the conductivity, and greatly if their masses differ widely.", "An element's sites are numbered in the order in which the structure lists them.", "Wavevectors q are in the reciprocal axes of the conventional cell.", "The values leave out spin–orbit coupling.", "The remaining notes are on the crystal's structure and ground state.", "r²SCAN+rVV10 puts Cu's and Ag's filled d levels too high, so such a compound's gap is typically 0.6 to 1.1 eV too narrow, and can close.", "With spin–orbit coupling a gap in r²SCAN+rVV10 is usually too narrow, so it needn't be nearer the real one than the gap without."], "caution": "Some of these results are doubtful; see the notes after them.", "values": {"conductivity_W_per_m_K": null}, "structure": {"cell": {"a": 8.886, "b": 4.399, "c": 9.932, "beta": 104.15}, "sites": [["Ag", "2e", 0.0811, 0.25, 0.082], ["Sr", "2e", 0.1962, 0.25, 0.7511], ["Y", "2e", 0.6774, 0.25, 0.6661], ["Te", "2e", 0.0928, 0.25, 0.3694], ["Te", "2e", 0.5669, 0.25, 0.3434], ["Te", "2e", 0.7408, 0.25, 0.9816]], "relaxed_in": "r²SCAN+rVV10", "starting_structure": "a calculated one from the Alexandria database"}, "ground_state": {"method": "r²SCAN+rVV10", "program": "dft", "energy_above_hull_meV_per_atom": 0, "magnetic_order": "none"}, "notes_on_the_results": {"notes": ["The conductivity isn't settled, since in displacements as large as thermal motion's at 600 K the cubic forces are 31.0% of the harmonic ones, and we trust force constants of the lattice at rest only up to 30%. The fitted force constants give no imaginary phonon.", "Its phonons' widths are on average 8.4% of their frequencies, where we trust this perturbation theory only up to 8%. The solution itself came to 0.74 W/(m K), as a mean over directions. That and the figures below may be far off, and count as no values. In our tests, crystals that were too anharmonic mostly came out at 0.4 to 0.9 times their measured conductivities, but CuI at 4 times. The force constants were fitted to the forces in 118 randomly displaced supercells, with Born charges found by perturbation theory with r²SCAN.", "By direction, the solution came to 0.66 W/(m K) along a, 1.08 along b and 0.50 along c.", "The heat capacity is 1.31 MJ/(m³ K). In displacements as large as classical thermal motion's, the cubic forces are 31% of the harmonic ones. The strongest bonds set that figure, which says little of a loosely held atom. Over all the modes, most of which carry little heat, the phonons' widths are on average 8.4% of their frequencies. Four-phonon collisions make 18% of the scattering of those that carry the heat.", "Half of the heat is carried by phonons below 30 cm⁻¹, and nine tenths below 102, in a spectrum that reaches 194. Half is carried by free paths of over 7.1 nm, in modes that hold 1.4% of the heat capacity. Half is carried by phonons that are faster than 1.6 km/s, and half by those that live longer than 5.0 ps. These medians follow whichever modes still carry the heat, so more scattering can raise them. Those figures are of the mean over directions. In the worst one, half of the heat is carried by modes that hold 0.21% of the heat capacity, and the carriers' velocities have a median component that way of 1.3 km/s, and their lifetimes a median of 11 ps. In the best, those are 2.4%, 1.2 km/s and 2.6 ps.", "By frequency, in steps of 20 cm⁻¹ from zero, the shares of the heat are 31, 30, 10, 5, 13, 6 and 1%, with 4% above 140. By branch, counted from the lowest at each wavevector, the first 6 carry 23, 20, 17, 4, 2 and 2%, and the other 30 together 31%.", "These are the 8 modes with the largest shares of the heat on this mesh of 735 wavevectors, each with its number of equivalent wavevectors, its frequency, speed and lifetime, and their joint share: branch 3 at q = (0, 1/15, 0), ×2, 19 cm⁻¹, 3.6 km/s, 26 ps, 3.2%; branch 1 at q = (0, 0, 1/7), ×2, 8 cm⁻¹, 1.7 km/s, 97 ps, 2.6%; branch 1 at q = (1/7, 0, 0), ×2, 10 cm⁻¹, 1.8 km/s, 72 ps, 2.5%; branch 2 at q = (1/7, 1/15, 0), ×4, 14 cm⁻¹, 1.8 km/s, 34 ps, 2.0%; branch 3 at q = (0, 1/15, 1/7), ×4, 24 cm⁻¹, 3.2 km/s, 11 ps, 2.0%; branch 3 at q = (1/7, 0, 0), ×2, 15 cm⁻¹, 2.5 km/s, 28 ps, 1.9%; branch 3 at q = (1/7, 0, −1/7), ×2, 20 cm⁻¹, 2.9 km/s, 20 ps, 1.6%; branch 1 at q = (1/7, 1/15, 0), ×4, 13 cm⁻¹, 1.6 km/s, 35 ps, 1.6%. The modes nearest Γ also stand for the longer waves that the mesh misses, so their shares, and those of the lowest frequencies, depend on the mesh. The four-phonon rates are sampled at random, so the lifetime and share of a mode that is scattered mostly that way can be far off.", "It would be 18% higher without four-phonon scattering, the same with one isotope of each element, and the same by relaxation times. Tunnelling between modes gives 27% of it, or 0.20 W/(m K), which is left out of the shares of the heat above. Our own correction for the longest sound waves, which phono3py's mesh samples poorly, gives 9% of the conductivity. In grains of 100 nm, whose walls scatter every phonon, it is 0.65 W/(m K), or 88% as much. That includes 0.20 W/(m K) of tunnelling, which was calculated again with the walls' scattering added to the modes' widths. Of the heat in those grains, tunnelling aside, half is carried below 37 cm⁻¹ and nine tenths below 106, and the lowest three branches carry 53%. With tunnelling, the conductivity within such a grain is 0.57 W/(m K) along a, 0.97 along b and 0.40 along c. Tunnelling isn't calculated again for the mean values without four-phonon scattering and with one isotope of each element, but is held at 0.20 W/(m K).", "By the fitted force constants, the lowest optical mode at Γ is 36 cm⁻¹, moving the atoms mostly along a, with 49% of its kinetic energy on Te (29% on Te3 and 11% on Te1), 35% on Ag and 10% on Sr; and the lowest mode of the waves that double the cell, at q = (1/2, 0, 1/2), is 15 cm⁻¹, with 57% of its kinetic energy on Te (34% on Te3 and 15% on Te2), 26% on Ag and 11% on Y. Under 40 cm⁻¹ the fit can be off by tens of cm⁻¹, and can hide a weak instability. A mode can be low because its atoms are heavy, so these shares needn't show which atom is held most loosely.", "At 600 K its phonons are strongly damped. Heat then also shifts their frequencies, which is left out, and can change the value by a third or more.", "A separate calculation of its harmonic spectrum, by frozen waves, found no imaginary mode at its own wavevectors."]}, "run_times": {"this_property": ["Drawing of randomly displaced supercells: 1 s on 4 vCPUs (Intel Xeon).", "r²SCAN+rVV10 single point, 122 runs: from 8 s (36 atoms, 8 k-points) to 1.9 min (60 atoms, 2×2×2 k-mesh) on 16 vCPUs, summing to 61 min.", "r²SCAN DFPT permittivity and Born charges with their ground state (12 atoms, 72 k-points, 216-point k-mesh for the density and further k-points of its own for the field's response): 4.4 min on 16 vCPUs (Intel Xeon).", "phono3py and FourPhonon, phonon Boltzmann transport with three-phonon scattering and randomly sampled four-phonon processes, after a fit of force constants to given forces (12 atoms, 735 three-phonon q-points): 4.7 min on 16 vCPUs (Intel Xeon).", "Together these used 19 vCPU-hours."]}}